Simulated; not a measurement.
{"formula": "Nb4AuIn", "space_group": "Cmmm", "property": "plasma frequency and Fermi velocity", "method": {"name": "r²SCAN", "program": "The DFT code and BoltzTraP2 26.3.1", "known_error": "In our tests on 28 metals, its plasma frequencies missed the measured ones by 13% in the median and were mostly too high, most of all in the magnets Fe and FeSn, at 1.7 and 2.6 times the measured."}, "notes": ["BoltzTraP2 interpolated the bands from 797 irreducible k-points. The sums over the Fermi surface are at 300 K, without spin–orbit coupling. The plasma frequency is Drude's, unscreened. All electrons are taken to have one mean free path λ, which isn't calculated. Correlations that make electrons heavier are left out."], "structure": {"cell": {"a": 3.527, "b": 14.024, "c": 4.454}, "sites": [["Nb", "4i", 0, 0.3316, 0], ["Nb", "4j", 0, 0.1701, 0.5], ["Au", "2a", 0, 0, 0], ["In", "2c", 0.5, 0, 0.5]], "relaxed_in": "r²SCAN", "starting_structure": "a calculated one from the Alexandria database"}, "values": {"plasma_frequency_eV": 4.96, "rms_fermi_velocity_1e5_m_per_s": 5.47, "resistivity_times_mean_free_path_1e-16_ohm_m2": 12.3, "lowest_plasma_frequency_eV": 3.78, "highest_plasma_frequency_eV": 5.65, "resistivity_times_mean_free_path_along_best_axis_1e-16_ohm_m2": 9.6, "resistivity_times_mean_free_path_along_worst_axis_1e-16_ohm_m2": 19.7}, "ground_state": {"method": "r²SCAN", "program": "dft", "energy_above_hull_meV_per_atom": 0, "magnetic_order": "none"}, "notes_on_the_results": {"notes": ["The plasma frequency is 5.65 eV along a, 5.25 along c and 3.78 along b, with a root mean square of 4.96. On their own k-mesh, these sums have 0.58 states per eV and atom at the Fermi level.", "The resistivity times λ is 9.60 × 10⁻¹⁶ Ω m² along a, 11.3 along c and 19.7 along b, with a harmonic mean of 12.3."]}, "run_times": {"this_property": ["r²SCAN single point with band energies (6 atoms, 450 k-points, bands at 125 k-points): 18 s on 4 vCPUs (AMD EPYC).", "r²SCAN single point with band energies, 4 runs (6 atoms, 450 k-points): from 10 s (bands at 316 k-points) to 20 s (bands at 797 k-points) on 16 vCPUs (AMD EPYC), summing to 52 s.", "BoltzTraP2, band interpolation and Boltzmann transport, 3 runs (6 atoms, 6 bands): from 5 s (125 irreducible k-points) to 8 s (797 irreducible k-points) on 4 vCPUs (AMD EPYC), summing to 19 s.", "Together these used 16 vCPU-minutes."]}}